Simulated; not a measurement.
{"formula": "MgSeO4", "space_group": "Pnma", "property": "point defect", "of": {"defect": "Li on Mg's site"}, "method": {"name": "r²SCAN supercell at one k-point, searched from several starting structures in PBEsol, relaxed in VASP, given its energies by single points in our DFT code, corrected for its size, and set against HSE06's band edges", "program": "VASP 6.6.1 for the supercells' structures, with our DFT code for their energies, our DFT code for the band edges and the permittivity, and pydefect 0.10.1 for the correction", "known_error": "Twenty-four acceptors' levels were 0.26 eV from measured ones on average, and mostly too deep, and localised holes were up to 0.8 eV too deep; formation energies were 0.5 eV off for Schottky and Frenkel pairs, nearly all in halides, and a like calculation of neutral oxygen vacancies was 0.8 eV off. All those tests but the oxygen vacancies' had VASP's energies for the supercells, and not our DFT code's. The cells weren't relaxed again in our DFT code, which would usually change the energies only slightly. A capture's relaxation and emission peak are more sensitive to that."}, "notes": ["Charges from +3 to −1 were calculated, in a supercell of 96 atoms whose images lie 11.3 Å apart. There, at one mean-value k-point, away from Γ, VASP relaxed 15 defect structures with PBEsol, and then, with r²SCAN, the best at each charge that the defect held. A relaxation stops, often at its first step in the second functional, once it is predicted to gain under 4 meV more in the first or 8 meV in the second, and that gain is counted. One that runs out of steps may have up to 50 meV left. The size correction (after Kumagai and Oba) uses a static permittivity of 7.2 to 8.5 by axis.", "This Li has no valence electron left to give once the defect's charge is −1, so at +1 the further holes are on the host's atoms. Only the nearest neighbours are listed, so longer bonds may be left out. HSE06 often makes so wide a gap too narrow, by a few tenths of an eV or, in the widest, by over 2 eV, so levels may lie further from one edge or both than is given, and one just inside the true gap may be missed. The edges' error also passes into the formation energies of charged states, and of those with a shallow or localised carrier.", "The remaining notes are on the crystal's structure and ground state.", "The gap in r²SCAN is typically 20 to 30% too narrow, by our tests."], "caution": "Some of these results are doubtful; see the notes after them.", "structure": {"cell": {"a": 9.035, "b": 6.712, "c": 4.918}, "sites": [["Mg", "4a", 0, 0, 0], ["Se", "4c", 0.1808, 0.25, 0.4756], ["O", "4c", 0.1219, 0.25, 0.7941], ["O", "4c", 0.3644, 0.25, 0.4444], ["O", "8d", 0.1247, 0.0467, 0.3281]], "relaxed_in": "r²SCAN", "starting_structure": "a calculated one from the Materials Project"}, "values": {"host_band_gap_eV": 5.63, "stable_charges": [1, 0, -1], "transition_levels": [{"charges": "+1/0", "above_valence_band_eV": null, "below_conduction_band_eV": null}, {"charges": "0/-1", "above_valence_band_eV": 1.77, "below_conduction_band_eV": 3.85, "kind": "hole localised at the defect"}], "formation_energy_with_fermi_level_at_valence_band_top_eV": {"+1": null, "0": 1.55, "-1": 3.32}, "formation_energy_with_fermi_level_in_mid_gap_eV": 0.51, "growth_for_these_energies": {"chemical_potentials_from_elements_at_0_K_eV": {"Li": -3.87, "Mg": -6.15}, "in_equilibrium_with": ["solid MgSeO₃ (structure by analogy)", "solid Li₂SeO₄ from the Materials Project", "solid MgSe₂O₅ from the Materials Project"]}, "unpaired_electrons": {"+1": null, "0": 1, "-1": 0}, "capture_of_a_carrier": {"charge_before": 0, "captures": "electron", "zero_phonon_line_eV": 3.85, "relaxation_energy_eV": 1.45, "mean_phonon_energy_meV": 71, "huang_rhys_factor": 20.4, "classical_barrier_to_nonradiative_capture_eV": 0.99, "emission_peak_if_radiative_eV": 2.4, "emission_width_at_300_K_eV": 0.81}}, "ground_state": {"method": "r²SCAN", "program": "our DFT code", "energy_above_hull_meV_per_atom": 0, "magnetic_order": "none"}, "notes_on_the_results": {"notes": ["Aligned by the mean electrostatic potential, HSE06's valence-band top lies 0.87 eV below r²SCAN's, and its conduction-band bottom 0.48 eV above r²SCAN's, whose gap is 4.27 eV with the supercell's settings. Unless it is said below, a deep level stays put while those edges move, so its depth changes by that edge's shift.", "The formation energies and levels are from single points in our DFT code with r²SCAN, at the same k-point, on the structures that VASP relaxed: the perfect cell's and the defect's at charges of +2, +1, 0 and −1, and also as the trapped hole distorts it. The elements' energies are our DFT code's too, as the chemical potentials are. The structures, the spins, the orbitals that decide which states count and the relaxation that follows a capture are VASP's. So are r²SCAN's own gap and band edges above, and the energy by which the perfect crystal traps a carrier, which therefore compares only roughly with the energies here.", "The level (+1/0) isn't settled, since if the localised hole comes out too deep, it comes out too near the valence band. At the level (0/−1) the hole is localised on a single O (one with 1 Li and 1 Se neighbours). Its energy is taken from the orbital that it empties, in the distorted cell with that orbital filled, since r²SCAN would spread it out, and moves with the valence-band top from r²SCAN to HSE06.", "At a charge of −1, it has 6 O at 1.97 to 2.36 Å, where Mg had 6 O at 1.99 to 2.25 Å. At a charge of +1, it has 4 O at 1.85 to 2.14 Å, where Mg had 6 O at 1.99 to 2.25 Å (of which 2 O are now 2.53 to 2.82 Å away), and lies 0.6 Å off the site, and one O atom has moved 1.2 Å off its site, and two O have formed a bond of 1.43 Å. At a charge of 0 the defect has the localised hole. 78% of its orbital is on one O. The O's bond to Se, of 1.62 Å, lengthens by 0.11 Å, and its bond to Li, of 1.97 Å, lengthens by 0.18 Å.", "By these energies the crystal can't form from O₂ at 1000 K and 1 bar (−1.10 eV for O), so the growth that needs the least of that gas is taken, whether or not it is the best.", "At a charge of 0 the defect can capture an electron from the conduction-band bottom, which frees 3.85 eV. The atoms then move, by 2.8 amu^½ Å in mass-weighted distance, and give 1.45 eV to phonons, so the emission peaks at 2.40 eV. Of that relaxation, 0.40 eV is the correction for the cell's size, mostly for the ions' polarisation beyond it. The motion and its forces are only those within the cell. By the forces that set off that motion, the phonons' mean energy is 71 meV, and so the Huang–Rhys factor is 20. That makes the band 0.76 eV wide at half its height in the cold, and 0.81 eV at 300 K. The two states' parabolas cross 0.99 eV up, which is the classical barrier to capture without light. Any error in HSE06's gap passes into these energies. Stiff modes rule the phonons' mean energy, so the Huang–Rhys factor is a lower bound. The electron is taken from its band's edge, though by this method it first traps itself in this crystal, by 1.25 eV, which would lower the zero-phonon line by as much. In our tests in GaN, this method's emission peaks were 0.15 to 0.9 eV too low.", "By this method a hole also traps itself in the perfect crystal, by 0.91 eV, so no more than the rest of its depth binds it to the defect.", "With the Fermi level less than 2.31 eV below the conduction-band bottom its energy is below zero, so it would form until it had pushed the Fermi level back.", "Another form of this crystal is 2 meV per atom lower, so this one may be unstable to a distortion that this supercell can't hold.", "With two or more holes, this defect may have a lower structure than the search found, since two O atoms can then bond, and not every pair was tried. So the values that this is likeliest to change aren't given, and the others are for the structures that were found."]}, "run_times": {"this_property": ["Our DFT code, r²SCAN single point (24 atoms, 36 k-points): 13 s on 4 vCPUs (AMD EPYC).", "Our DFT code, HSE06 single point with band energies (24 atoms, 16 k-points, bands at 2 k-points): 80 s on 16 vCPUs (AMD EPYC).", "Our DFT code, r²SCAN single point with band energies (24 atoms, 90 k-points, bands at 4 k-points): 21 s on 4 vCPUs (AMD EPYC).", "Our DFT code, r²SCAN DFPT Γ-point phonons, permittivity and Born charges with their ground state (24 atoms, 36 k-points, further k-points of its own for the field's response): 57 s on 16 vCPUs (AMD EPYC).", "pydefect, finite-size charge corrections, 25 runs: 2 to 4 s each on 4 vCPUs, summing to 82 s.", "Our DFT code, r²SCAN single point, 6 runs (96 atoms, 1 k-point): from 41 s to 1.7 min (spin-polarised) on 4 vCPUs (Intel Xeon), summing to 6.2 min.", "Our DFT code, r²SCAN single point with band energies (24 atoms, 90 k-points, bands at 14 k-points): 31 s on 4 vCPUs (Intel Xeon).", "Its runs, timed or not, include those on the perfect crystal, and any on an element, but not those behind its hull of competing phases."]}}